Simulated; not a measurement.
{"material": "amorphous SiO₂/largely crystalline HfO₂ with an oxide layer of 75% Ba and 25% Ta", "family": "dipole layers between amorphous silica and largely crystalline hafnia", "design": {"dopant": "Ta", "codopant": "Ba", "share": 75}, "added_cations_1e14_per_cm2": {"Ba": 5.44, "Ta": 1.81}, "method": "Learned potentials made this structure. NEP89 quenched the two films, and PET-MAD relaxed them, and then, with every mass set to 25 u, melted the middle of the stack at 5000 K, held it at 3200 K for 4.5 ps, cooled it to 1400 K in 9 ps and then to 100 K, and relaxed it. r²SCAN at 500 eV (PAW, Γ point, dipole correction) then relaxed it for up to 12 steps, towards 0.12 eV/Å. Atoms tagged 0 stayed where the potentials put them, and those tagged 2 moved as one body. The undoped stacks' and crystalline oxides' values were calculated beforehand in the DFT code, with the same PAW files. A threshold shift is the vacuum step of a blank, which is the same stack with a layer of HfO₂, less this stack's.", "check_against_measurements": "This method missed its check: for six elements, differences between mean shifts were 0.32 V off, where 0.25 was allowed and predicting no change gives 0.44. That supports a large change's direction, and not its size. The other quantities are unchecked. No measured shift was compared for Ba.", "limits": "There is no silicon channel, gate metal or fixed charge, and the layer was put at the interface by hand. The potentials have no explicit long-range electrostatics. PET-MAD's energies favour large dipoles more than r²SCAN's do, so it probably exaggerates differences between layers. The slab's free faces can set its gap. The melt's height is fixed by an assumed volume for each oxide, which the added thickness mostly repeats.", "note": "This is one small glass. Its step scatters from glass to glass by 0.6 to 1.2 V, depending on the layer, so only the mean of many is a prediction. A state's shares are as the DFT code divides it among the atoms, and another division would give other shares.", "zero_of_the_shifts": "The blank only adds HfO₂ to HfO₂, which should shift nothing, yet its vacuum step lies 0.26 ± 0.05 V from that of the stack with no layer, for an unknown cause. So the zero of these shifts is unsure by about that much, and those from the blank were mostly more negative than the measured ones.", "threshold_shift_of_all_cells_V": {"mean": -1.09, "standard_error": 0.079, "cells": 127, "mean_from_the_stack_with_no_layer": -0.825}, "r2SCAN": {"vacuum_step_hafnia_less_silica_eV": 0.684, "slab_gap_eV": 3.521, "highest_filled_state_shares": {"Si": 0.0, "O": 0.95, "Hf": 0.04, "Ba": 0.0, "Ta": 0.0}, "lowest_empty_state_shares": {"Si": 0.29, "O": 0.69, "Hf": 0.0, "Ba": 0.02, "Ta": 0.0}, "threshold_shift_V": -2.55, "largest_force_left_eV_per_angstrom": 0.07, "dopants": {"Ba": {"effective_coordination_number": 5.08, "oxygen_bond_angstrom": 2.665, "share_of_its_oxygens_on_Si": 0.54, "share_of_its_oxygens_on_Hf": 0.5}, "Ta": {"effective_coordination_number": 5.97, "oxygen_bond_angstrom": 2.009, "share_of_its_oxygens_on_Si": 0.08, "share_of_its_oxygens_on_Hf": 0.77}}, "Si_O_Si_bridges": 42, "oxygens_on_one_Si": 11, "O_O_bonds": 0}, "structure_from_the_learned_potentials": {"cell_angstrom": [10.5, 10.5, 30.0], "elements": "Si O O O O Si O Si O O O O O O O O Si O O O O Si Si O Si Si Si Si O O O O O O O O O Si O O O Si Si O O O Si O Si Si Si Si O O Si O O O O O O O Si Si O O Si Si O Si O O O O O O O Hf O O O O O O Hf Hf Hf Hf Hf Hf Hf O O Hf Hf Hf Hf Hf Hf Hf Hf Hf Hf O O O O O Hf O O O Hf O O Hf O O O O O O O O O O O O O Hf O O Hf O O O O O Hf O O O O O Ba O Ta O O O Ta O Ba Ba O O Ba O O Ba Ba O O", "tags": "0000011001100101111111111000100010000001101111100111010010010100111111102211121211121211122221211111122122122111212211122212221222112222111221121111111111111111111", "positions_angstrom": [[9.438, 1.567, 7.483], [3.667, 6.087, 7.642], [10.252, 8.343, 5.863], [7.912, 2.169, 7.636], [0.241, 3.894, 8.764], [0.72, 9.524, 11.053], [5.147, 3.722, 13.23], [0.986, 3.529, 7.391], [6.335, 0.138, 7.398], [5.587, 6.125, 12.305], [7.83, 8.631, 13.163], [3.45, 8.221, 9.166], [4.907, 9.695, 5.506], [3.757, 4.568, 11.2], [9.073, 8.654, 8.362], [1.744, 5.525, 12.974], [2.459, 5.674, 11.603], [8.299, 2.175, 10.905], [1.366, 5.505, 10.356], [3.411, 1.699, 12.951], [9.886, 10.475, 10.974], [4.896, 7.206, 11.265], [5.937, 2.628, 15.963], [0.124, 8.098, 10.502], [10.39, 5.093, 9.804], [6.342, 1.71, 7.753], [2.511, 9.424, 8.576], [1.383, 8.343, 6.066], [0.602, 9.078, 15.629], [2.467, 2.821, 7.513], [5.47, 8.047, 7.446], [5.261, 2.635, 6.937], [6.536, 4.076, 10.949], [9.355, 0.16, 6.702], [1.267, 4.969, 6.717], [10.402, 2.577, 6.627], [9.43, 6.233, 9.103], [3.481, 10.419, 5.918], [10.253, 1.352, 8.877], [7.294, 10.273, 10.866], [7.986, 7.82, 10.643], [2.72, 5.62, 6.396], [4.903, 2.103, 13.257], [9.343, 4.536, 10.896], [6.038, 1.718, 9.388], [1.815, 10.12, 9.866], [5.28, 4.592, 11.887], [7.583, 8.795, 6.117], [6.082, 9.27, 6.582], [6.807, 1.273, 10.775], [7.246, 8.836, 11.715], [9.254, 7.74, 9.665], [2.229, 6.995, 5.632], [0.542, 2.298, 11.287], [9.071, 9.065, 6.773], [2.196, 9.582, 5.347], [10.26, 3.044, 15.269], [1.453, 8.596, 7.672], [3.56, 4.339, 5.73], [5.288, 6.644, 9.751], [3.37, 10.364, 7.558], [1.291, 9.502, 12.507], [4.518, 7.212, 8.455], [3.714, 2.834, 6.416], [7.537, 2.875, 15.73], [0.331, 8.709, 18.742], [9.072, 2.417, 16.139], [8.063, 3.886, 11.607], [5.147, 4.055, 16.047], [9.934, 1.513, 10.51], [5.834, 1.57, 12.006], [3.457, 1.497, 5.486], [0.288, 9.84, 22.626], [3.792, 2.066, 22.834], [7.353, 6.177, 18.766], [7.363, 0.862, 18.974], [5.547, 0.689, 20.802], [7.291, 0.594, 24.215], [5.483, 3.473, 21.005], [7.287, 9.839, 22.628], [4.185, 8.692, 18.983], [2.106, 5.6, 16.452], [2.079, 5.258, 20.71], [5.539, 7.0, 24.646], [7.333, 4.883, 20.472], [3.79, 0.592, 24.214], [9.0, 2.15, 19.457], [7.279, 10.033, 20.561], [0.274, 4.664, 16.738], [2.039, 8.431, 23.111], [9.04, 3.184, 23.13], [9.038, 4.558, 24.6], [2.04, 1.744, 24.65], [9.012, 7.412, 19.05], [5.539, 8.43, 23.11], [0.327, 9.944, 20.494], [1.938, 1.645, 18.593], [5.555, 2.056, 19.332], [3.534, 4.461, 17.24], [3.988, 4.884, 20.468], [3.758, 9.968, 20.504], [7.288, 5.85, 24.225], [3.788, 5.851, 24.224], [5.57, 8.678, 21.023], [9.038, 6.999, 24.646], [5.538, 9.805, 24.578], [9.074, 0.683, 20.897], [2.037, 4.558, 24.599], [5.54, 3.182, 23.131], [3.826, 0.864, 18.942], [8.888, 8.579, 17.188], [10.426, 5.749, 18.52], [0.289, 5.85, 24.224], [0.585, 3.042, 19.591], [3.787, 4.59, 22.645], [0.29, 0.594, 24.214], [7.225, 3.372, 19.167], [2.021, 3.141, 17.137], [9.671, 5.812, 15.688], [0.288, 4.592, 22.644], [5.539, 4.558, 24.599], [7.29, 4.592, 22.644], [1.914, 0.717, 20.48], [0.289, 2.068, 22.835], [9.042, 9.803, 24.579], [2.038, 7.0, 24.644], [4.041, 5.941, 18.593], [3.789, 7.314, 22.829], [0.288, 7.313, 22.827], [9.039, 8.429, 23.111], [7.153, 8.659, 19.037], [9.047, 6.033, 20.66], [2.041, 3.182, 23.13], [9.04, 1.742, 24.652], [7.289, 7.313, 22.828], [7.291, 2.068, 22.836], [2.042, 8.749, 21.011], [3.838, 3.426, 19.028], [0.202, 4.816, 20.403], [5.542, 1.743, 24.653], [2.04, 9.805, 24.579], [8.997, 3.511, 21.002], [9.064, 8.628, 20.8], [3.784, 9.839, 22.626], [0.04, 7.316, 13.708], [8.014, 4.167, 13.127], [10.31, 9.862, 17.116], [5.598, 7.508, 17.085], [5.6, 8.594, 11.602], [10.383, 0.709, 18.728], [5.629, 7.393, 18.961], [9.392, 3.12, 17.572], [2.857, 2.146, 10.465], [7.229, 5.759, 15.004], [9.16, 0.769, 16.218], [5.602, 1.778, 17.252], [1.32, 1.03, 14.294], [5.61, 6.078, 20.575], [1.678, 0.281, 17.114], [6.698, 9.869, 16.642], [2.558, 7.978, 17.275], [3.299, 7.089, 11.486], [5.465, 1.648, 14.71]]}, "structure_after_r2SCAN": {"cell_angstrom": [10.5, 10.5, 30.0], "elements": "Si O O O O Si O Si O O O O O O O O Si O O O O Si Si O Si Si Si Si O O O O O O O O O Si O O O Si Si O O O Si O Si Si Si Si O O Si O O O O O O O Si Si O O Si Si O Si O O O O O O O Hf O O O O O O Hf Hf Hf Hf Hf Hf Hf O O Hf Hf Hf Hf Hf Hf Hf Hf Hf Hf O O O O O Hf O O O Hf O O Hf O O O O O O O O O O O O O Hf O O Hf O O O O O Hf O O O O O Ba O Ta O O O Ta O Ba Ba O O Ba O O Ba Ba O O", "tags": "0000011001100101111111111000100010000001101111100111010010010100111111102211121211121211122221211111122122122111212211122212221222112222111221121111111111111111111", "positions_angstrom": [[9.438, 1.567, 7.483], [3.667, 6.087, 7.642], [10.252, 8.343, 5.863], [7.912, 2.169, 7.636], [0.241, 3.894, 8.764], [0.767, 9.472, 11.057], [5.148, 3.552, 13.227], [0.986, 3.529, 7.391], [6.335, 0.138, 7.398], [5.596, 6.063, 12.315], [7.764, 8.863, 13.164], [3.45, 8.221, 9.166], [4.907, 9.695, 5.506], [3.802, 4.524, 11.202], [9.073, 8.654, 8.362], [1.882, 5.457, 13.004], [2.52, 5.632, 11.601], [8.333, 2.147, 10.875], [1.36, 5.489, 10.399], [3.414, 1.565, 12.769], [9.983, 10.495, 11.049], [4.948, 7.139, 11.254], [6.182, 1.779, 15.759], [0.157, 8.102, 10.416], [10.386, 5.082, 9.822], [6.342, 1.71, 7.753], [2.511, 9.424, 8.576], [1.383, 8.343, 6.066], [0.946, 8.184, 15.374], [2.467, 2.821, 7.513], [5.47, 8.047, 7.446], [5.261, 2.635, 6.937], [6.573, 4.035, 11.001], [9.355, 0.16, 6.702], [1.267, 4.969, 6.717], [10.402, 2.577, 6.627], [9.43, 6.233, 9.103], [3.481, 10.419, 5.918], [10.253, 1.352, 8.877], [7.329, 10.237, 10.688], [8.048, 7.804, 10.707], [2.72, 5.62, 6.396], [4.902, 1.928, 13.125], [9.327, 4.565, 10.924], [6.042, 1.741, 9.357], [1.826, 10.127, 9.856], [5.306, 4.517, 11.945], [7.583, 8.795, 6.117], [6.082, 9.27, 6.582], [6.86, 1.247, 10.693], [7.253, 8.885, 11.682], [9.265, 7.737, 9.664], [2.229, 6.995, 5.632], [0.554, 2.409, 11.181], [9.071, 9.065, 6.773], [2.196, 9.582, 5.347], [10.475, 2.212, 14.955], [1.453, 8.596, 7.672], [3.56, 4.339, 5.73], [5.316, 6.616, 9.717], [3.37, 10.364, 7.558], [1.394, 9.276, 12.461], [4.518, 7.212, 8.455], [3.714, 2.834, 6.416], [7.778, 1.832, 15.425], [0.547, 7.754, 18.481], [9.345, 1.497, 15.837], [8.093, 3.832, 11.652], [5.514, 3.24, 16.021], [9.978, 1.51, 10.52], [5.872, 1.495, 11.891], [3.457, 1.497, 5.486], [0.545, 8.9, 22.323], [4.05, 1.126, 22.532], [7.587, 5.258, 18.435], [7.631, -0.051, 18.671], [5.828, -0.25, 20.522], [7.548, -0.347, 23.912], [5.744, 2.547, 20.683], [7.544, 8.899, 22.325], [4.25, 7.624, 18.772], [2.387, 4.686, 16.321], [2.339, 4.332, 20.393], [5.796, 6.06, 24.343], [7.577, 3.953, 20.166], [4.048, -0.348, 23.911], [9.262, 1.236, 19.144], [7.575, 9.13, 20.262], [0.55, 3.787, 16.474], [2.296, 7.491, 22.808], [9.297, 2.244, 22.828], [9.295, 3.618, 24.297], [2.298, 0.803, 24.347], [9.28, 6.489, 18.801], [5.797, 7.49, 22.808], [0.592, 9.02, 20.218], [2.239, 0.735, 18.343], [5.817, 1.095, 19.058], [3.782, 3.503, 17.05], [4.251, 3.962, 20.194], [3.976, 9.023, 20.208], [7.546, 4.91, 23.922], [4.046, 4.91, 23.922], [5.834, 7.734, 20.652], [9.296, 6.059, 24.343], [5.795, 8.864, 24.275], [9.34, -0.219, 20.596], [2.294, 3.618, 24.296], [5.798, 2.242, 22.828], [4.118, -0.106, 18.665], [9.161, 7.637, 16.81], [10.618, 4.804, 18.257], [0.546, 4.909, 23.921], [0.846, 2.14, 19.268], [4.044, 3.65, 22.342], [0.547, -0.347, 23.911], [7.468, 2.46, 18.837], [2.317, 2.121, 16.756], [10.021, 5.015, 15.493], [0.545, 3.651, 22.341], [5.796, 3.618, 24.296], [7.547, 3.652, 22.342], [2.184, -0.193, 20.214], [0.547, 1.128, 22.532], [9.299, 8.863, 24.276], [2.295, 6.059, 24.341], [4.442, 4.952, 18.321], [4.047, 6.374, 22.526], [0.546, 6.373, 22.524], [9.297, 7.489, 22.808], [7.459, 7.737, 18.761], [9.272, 5.129, 20.381], [2.298, 2.242, 22.828], [9.298, 0.802, 24.35], [7.546, 6.373, 22.525], [7.548, 1.128, 22.533], [2.272, 7.836, 20.728], [3.96, 2.436, 18.81], [0.453, 3.897, 20.121], [5.799, 0.802, 24.35], [2.298, 8.865, 24.276], [9.247, 2.596, 20.683], [9.336, 7.718, 20.534], [4.042, 8.898, 22.323], [-0.172, 6.767, 13.603], [8.073, 4.042, 13.181], [10.629, 8.897, 16.88], [5.836, 6.783, 16.862], [5.628, 8.552, 11.54], [10.663, -0.215, 18.438], [5.86, 6.56, 18.802], [9.62, 2.226, 17.263], [2.846, 2.162, 10.42], [7.495, 4.973, 15.673], [9.552, -0.135, 15.939], [5.832, 0.809, 16.952], [1.789, 0.386, 14.436], [5.885, 5.181, 20.344], [2.027, -0.722, 16.944], [7.077, 9.021, 16.164], [3.109, 7.14, 16.6], [3.347, 7.042, 11.446], [5.444, 1.163, 14.435]]}, "run_times": ["melt and quench of 2 cells with the learned potential PET-MAD, 64 runs (163 atoms): 2,052 to 5,131 s each on 4 vCPUs (AMD EPYC, Intel Xeon).", "r²SCAN relaxation, 128 runs (163 atoms): 124 to 1,197 s each on 16 vCPUs (AMD EPYC, Intel Xeon).", "HSE06 single point, 4 runs (163 atoms): 412 to 1,347 s each on 16 vCPUs (AMD EPYC, Intel Xeon)."]}